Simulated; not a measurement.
{"formula": "LiAg2Br3", "space_group": "Cc", "property": "band gap", "method": {"name": "HSE06, without phonons or spin–orbit coupling, but for the values that name the coupling", "program": "dft", "known_error": "In our tests on 80 compounds of Cu or Ag, HSE06 missed the measured gap by 0.35 eV on average, and was usually too narrow."}, "structure": {"cell": {"a": 7.302, "b": 12.949, "c": 7.376, "beta": 108.28}, "sites": [["Li", "4a", 0, 0.0838, 0], ["Ag", "4a", 0.0157, 0.2378, 0.5093], ["Ag", "4a", 0.4973, 0.0827, 0.5061], ["Br", "4a", 0.1131, 0.0685, 0.3559], ["Br", "4a", 0.1261, 0.2427, 0.8911], ["Br", "4a", 0.1405, 0.4125, 0.3885]], "relaxed_in": "r²SCAN+rVV10", "starting_structure": "a calculated one from the Alexandria database"}, "values": {"band_gap_eV": 3.22, "gap_type": "direct", "valence_top_at": "Γ", "conduction_bottom_at": "Γ", "least_direct_gap_eV": 3.22, "band_gap_with_spin_orbit_eV": 3.17}, "ground_state": {"method": "r²SCAN+rVV10", "program": "dft", "energy_above_hull_meV_per_atom": 56, "band_gap_eV": 2.28, "magnetic_order": "none"}, "notes_on_the_results": {"notes": ["The gap with spin–orbit coupling is HSE06's, less the 0.05 eV that the coupling takes from the gap in r²SCAN on this structure."]}, "run_times": {"this_property": ["HSE06 single point with band energies (12 atoms, 30 k-points, bands at 4 k-points): 46 s on 16 vCPUs (Intel Xeon).", "r²SCAN single point, 2 runs (12 atoms): 15 s (30 k-points) and 38 s (5×5×5 k-mesh) on 4 vCPUs (Intel Xeon).", "r²SCAN single point with band energies (12 atoms, 30 k-points, bands at 78 k-points): 8 s on 16 vCPUs (AMD EPYC).", "r²SCAN single point with band energies (12 atoms, 30 k-points, bands at 5 k-points): 16 s on 4 vCPUs (Intel Xeon).", "r²SCAN+SOC single point with band energies (12 atoms, 30 k-points, with a search for the band edges over many further k-points): 27 s on 16 vCPUs (AMD EPYC).", "Together these used 26 vCPU-minutes.", "Of these, the runs added for a study of the band edges with spin–orbit coupling (methods run: r²SCAN, r²SCAN+SOC) used 14 vCPU-minutes.", "A calculation may also rest on runs that weren't added for it."]}}